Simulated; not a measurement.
{"formula": "Bi12TiO20", "space_group": "I23", "property": "relaxed structure and ground state", "method": {"name": "revPBE+D3", "program": "dft", "in_general": "The crystal is relaxed with density functional theory in a plane-wave PAW code, using revPBE+D3, with spin. That is revPBE, a GGA functional, with the D3(BJ) correction for dispersion forces. DFT starts from a learned potential's guess (PET-MAD or PET-OMat) where that lies near the starting structure, and from the starting structure too where the guess goes far. A few collinear magnetic orders are tried wherever a moment survives, and the relaxation keeps the starting symmetry unless such an order lowers it. All this is at 0 K, for perfectly ordered crystals, without zero-point energy, spin–orbit coupling or a Hubbard U.", "caveats": ["Spin–orbit coupling, which is left out, may narrow this gap. In our tests on 266 insulators with bismuth, pooled over methods from PBE and r²SCAN to hybrids and G₀W₀, it took 0.45 eV off the gap in the median, and up to 1.7."]}, "structure": {"cell": {"a": 10.171}, "sites": [["Bi", "24f", 0.0134, 0.1753, 0.3195], ["Ti", "2a", 0, 0, 0], ["O", "8c", 0.1927, 0.1927, 0.1927], ["O", "8c", 0.3959, 0.3959, 0.3959], ["O", "24f", 0.0129, 0.3668, 0.7549]], "relaxed_in": "revPBE+D3", "starting_structure": "a calculated one from the Materials Project", "before_relaxation": {"space_group": "I23", "cell": {"a": 10.18}, "sites": [["Bi", "24f", 0.0148, 0.1766, 0.3195], ["Ti", "2a", 0, 0, 0], ["O", "8c", 0.1941, 0.1941, 0.1941], ["O", "8c", 0.3961, 0.3961, 0.3961], ["O", "24f", 0.0114, 0.3679, 0.7515]]}}, "values": {"volume_Å3_per_atom": 15.94, "density_g_per_cm3": 9.08, "formation_energy_eV_per_atom": -1.378, "band_gap_eV": 2.36, "least_direct_gap_eV": 2.76, "magnetic_order": "none"}, "notes_on_the_results": {"notes": ["Relaxed Bi₁₂TiO₂₀: space group I23, 33 atoms in the primitive cell, 15.94 Å³ per atom, 9.08 g/cm³", "Neighbours: Bi has 5 O (3 at 2.11 to 2.25 and 2 at 2.60 Å) [2 more O at 3.07 to 3.14 Å]. Ti has 4 O at 1.83 Å [TiO₄ tetrahedron]. O1 has 3 Bi at 2.24 Å. O2 has 1 Ti at 1.83 Å and 3 Bi at 2.60 Å. O3 has 3 Bi (1 at 2.11, 1 at 2.25 and 1 at 2.60 Å, the nearest two 118° apart). The shortest Bi–Bi distance is 3.58 Å and Bi–Ti 3.71 Å.", "Formation energy: −1.378 eV per atom, from rhombohedral Bi (space group R-3m), ω-Ti (space group P6/mmm; revPBE+D3 puts this form 19 meV per atom lower than hcp Ti) and O₂ molecules.", "Magnetism: no moments survive from a start with parallel spins.", "Band gap (revPBE+D3): 2.36 eV, indirect, from Γ to H. The least direct gap is 2.76 eV, at a point near k = (0.61, 0.07, 0). Spin–orbit coupling, which is left out, may narrow this gap. In our tests on 266 insulators with bismuth, pooled over methods from PBE and r²SCAN to hybrids and G₀W₀, it took 0.45 eV off the gap in the median, and up to 1.7. Here k is in the reciprocal axes of the conventional cell."]}, "run_times": {"this_calculation": ["The learned potential PET-MAD, first guess at the structure, which DFT may not use (33 atoms): 13 s on 4 vCPUs (AMD EPYC).", "revPBE+D3 single point (33 atoms, 3×3×3 k-mesh, spin-polarised): 62 s on 4 vCPUs (AMD EPYC).", "revPBE+D3 relaxation (33 atoms, 3×3×3 k-mesh, 9 steps): 2.3 min on 4 vCPUs (AMD EPYC).", "revPBE+D3 relaxation (33 atoms, 5×5×5 k-mesh, 2 steps): 18 s on 16 vCPUs (AMD EPYC).", "revPBE+D3 single point with band energies, 2 runs (33 atoms, 3×3×3 k-mesh): 18 s (bands at 25 k-points) and 24 s (bands at 37 k-points) on 16 vCPUs (AMD EPYC).", "revPBE+D3 single point with band energies (33 atoms, 3×3×3 k-mesh, bands at 19 k-points): 74 s on 4 vCPUs (AMD EPYC).", "s-dftd3, D3 dispersion energies at several volumes (33 atoms): 1 s on 4 vCPUs (AMD EPYC).", "Together these used 35 vCPU-minutes."]}}